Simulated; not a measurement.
{"material": "amorphous Ga₀.₈Zn₀.₂O₁.₄ on InP", "family": "amorphous insulators on silicon, germanium and other cubic channels", "design": {"channel": "InP", "host": "Ga", "guest": "Zn", "share": 0.2, "nitrogen": 0}, "what": "one periodic stack of amorphous Ga₀.₈Zn₀.₂O₁.₄ and InP(001), with two interfaces", "formula": "Ga60In48Zn15O117P40", "method": "A stack is periodic, with two abrupt interfaces on InP(001), and has no native oxide, interlayer, hydrogen or fixed charge. Both of the channel's faces end in In. The insulator has just enough extra anions to take the electrons of the faces' cut bonds. The insulator was melted and quenched between the faces by the learned potential PET-MAD, with every mass set to 25 u, under restraints that keep the channel whole, its back bonds free of anions, the anions apart and the film unpolarised. Then r²SCAN relaxed it for up to about eight steps at one k-point, with the channel's inner planes held, and lined up the two sides by the potentials at their atoms. The insulator's edges are medians over 6 cells of the glass alone, which PET-MAD quenched and r²SCAN relaxed. They are from PBE0 with 1/ε∞ of exact exchange, in one snapshot of PET-MAD's zero-point and 300 K vibrations. The channel's edges are HSE06's at r²SCAN's lattice, with the valence edge raised as spin–orbit coupling raises r²SCAN's. The code is our DFT code, but for the channel's lattice and spin–orbit shift and the glass's ε∞, which are VASP's.", "check_against_measurements": {"summary": "This method failed its check, against internal photoemission from one group on 12 channels and photoemission from seven groups on silicon. Between channels, a change in the insulator's conduction edge over the channel's valence edge was 0.68 eV off (root mean square), where 0.5 was allowed and predicting no change gives 0.70. A change of insulator was 0.69 eV off for electrons, against 0.64, and 0.87 for holes, against 0.92. Without silica, both were about twice as far off as predicting no change. Against internal photoemission, the conduction edges of insulators other than silica lay 0.5 eV too low on silicon, on average, and 0.5 eV too high on germanium. Barriers for holes were 0.7 eV too high on average, and Al₂O₃'s and HfO₂'s on silicon 0.9 to 2.3 eV too high. Nine of the alloy channels weren't compared, SiGe among them. The channel's gap, which the barrier for electrons subtracts, is unchecked, as are the density, the permittivity and the bonds.", "properties": {}}, "caveats": ["The potential feels no long-range field, and it sets where the ions near the interface end up, and so the interface's dipole. Melting eight pairs again in r²SCAN moved their mean barriers by up to 0.7 eV, and the standard errors leave that out.", "A stack has a gap if r²SCAN gives it over 0.3 eV at its one k-point. The others are averaged in, and the mean is unsound if they are the majority.", "By our own rule, a cell is partly crystallised if its cations' strongest Bragg peak is over half a perfect crystal's. Glassy ones have 0.15 to 0.4 of it, and some lie between.", "The hybrid's gaps of these glasses can miss those of real films by about 2 eV either way. Silica's is 9.9 eV against a measured 8.9 (Afanas'ev and Stesmans, 2000)."], "this_stack": {"electron_barrier_ev": 0.327, "hole_barrier_ev": 2.983, "r2scan_gap_at_one_k_point_ev": 1.243}, "mean_of_all_stacks": {"electron_barrier_ev": 0.401, "hole_barrier_ev": 2.91, "percent_with_a_gap": 100.0}, "partly_crystallised": false, "strongest_bragg_peak_of_the_cations": 0.186, "mean_atom_of_the_channel_faces": {"bonds_to_insulator_anions": 2.438, "bonds_to_insulator_cations": 0.438, "bonds_along_the_face": 0.0, "share_with_under_four_bonds": 0.0}, "largest_force_left_ev_angstrom": 0.126, "quench_ps": 14.4, "structure_from_learned_potential": {"lattice_angstrom": [[11.81, 0.0, 0.0], [0.0, 11.81, 0.0], [0.0, 0.0, 35.164]], "sites_fractional": [["In", 0.9902, 0.9888, 0.4205], ["In", 0.2612, 0.2155, 0.4302], ["In", 0.9849, 0.4788, 0.4135], ["In", 0.2491, 0.7555, 0.4011], ["In", 0.4791, 0.9711, 0.414], ["In", 0.7622, 0.27, 0.4215], ["In", 0.5297, 0.535, 0.4229], ["In", 0.7744, 0.7439, 0.4184], ["P", 0.138, 0.3606, 0.3838], ["P", 0.3793, 0.1246, 0.377], ["P", 0.1109, 0.8815, 0.3698], ["P", 0.3833, 0.6139, 0.3755], ["P", 0.6209, 0.3798, 0.3808], ["P", 0.8704, 0.1266, 0.3805], ["P", 0.6359, 0.8688, 0.3792], ["P", 0.8777, 0.6166, 0.3713], ["In", 0.0032, 0.2482, 0.338], ["In", 0.2505, 0.0045, 0.3351], ["In", 0.9965, 0.746, 0.3324], ["In", 0.246, 0.4907, 0.3368], ["In", 0.5019, 0.2529, 0.3367], ["In", 0.7497, 0.0018, 0.3365], ["In", 0.5046, 0.7508, 0.3355], ["In", 0.7438, 0.495, 0.3346], ["P", 0.125, 0.125, 0.2939], ["P", 0.375, 0.375, 0.2939], ["P", 0.125, 0.625, 0.2939], ["P", 0.375, 0.875, 0.2939], ["P", 0.625, 0.125, 0.2939], ["P", 0.875, 0.375, 0.2939], ["P", 0.625, 0.625, 0.2939], ["P", 0.875, 0.875, 0.2939], ["In", 0.0, 0.0, 0.2519], ["In", 0.25, 0.25, 0.2519], ["In", 0.0, 0.5, 0.2519], ["In", 0.25, 0.75, 0.2519], ["In", 0.5, 0.0, 0.2519], ["In", 0.75, 0.25, 0.2519], ["In", 0.5, 0.5, 0.2519], ["In", 0.75, 0.75, 0.2519], ["P", 0.125, 0.375, 0.2099], ["P", 0.375, 0.125, 0.2099], ["P", 0.125, 0.875, 0.2099], ["P", 0.375, 0.625, 0.2099], ["P", 0.625, 0.375, 0.2099], ["P", 0.875, 0.125, 0.2099], ["P", 0.625, 0.875, 0.2099], ["P", 0.875, 0.625, 0.2099], ["In", 0.0, 0.25, 0.1679], ["In", 0.25, 0.0, 0.1679], ["In", 0.0, 0.75, 0.1679], ["In", 0.25, 0.5, 0.1679], ["In", 0.5, 0.25, 0.1679], ["In", 0.75, 0.0, 0.1679], ["In", 0.5, 0.75, 0.1679], ["In", 0.75, 0.5, 0.1679], ["P", 0.125, 0.125, 0.1259], ["P", 0.375, 0.375, 0.1259], ["P", 0.125, 0.625, 0.1259], ["P", 0.375, 0.875, 0.1259], ["P", 0.625, 0.125, 0.1259], ["P", 0.875, 0.375, 0.1259], ["P", 0.625, 0.625, 0.1259], ["P", 0.875, 0.875, 0.1259], ["In", 0.999, 0.9982, 0.0806], ["In", 0.2494, 0.2507, 0.084], ["In", 0.9968, 0.5058, 0.0859], ["In", 0.2553, 0.744, 0.081], ["In", 0.4986, 0.0026, 0.0815], ["In", 0.7496, 0.2482, 0.0817], ["In", 0.4961, 0.5026, 0.0814], ["In", 0.7487, 0.7554, 0.084], ["P", 0.1196, 0.3789, 0.0465], ["P", 0.375, 0.1369, 0.0387], ["P", 0.1231, 0.8646, 0.0372], ["P", 0.3665, 0.6121, 0.0361], ["P", 0.6279, 0.3797, 0.0397], ["P", 0.8719, 0.1225, 0.0373], ["P", 0.622, 0.8707, 0.0405], ["P", 0.8894, 0.6415, 0.0446], ["In", 0.9866, 0.277, 0.0001], ["In", 0.2646, 0.9869, 0.0022], ["In", 0.0289, 0.7144, 0.9895], ["In", 0.2349, 0.4534, 0.9904], ["In", 0.5005, 0.2645, 0.994], ["In", 0.7331, 0.0002, 0.9955], ["In", 0.51, 0.7284, 0.9979], ["In", 0.7582, 0.5214, 0.0057], ["Zn", 0.2654, 0.8449, 0.4758], ["O", 0.5524, 0.7164, 0.6184], ["O", 0.0206, 0.5423, 0.8957], ["O", 0.3619, 0.3608, 0.6902], ["O", 0.3543, 0.1476, 0.5591], ["Ga", 0.7439, 0.6976, 0.8388], ["Ga", 0.595, 0.1336, 0.9265], ["O", 0.789, 0.6145, 0.5122], ["O", 0.9066, 0.4458, 0.8136], ["Ga", 0.4046, 0.0677, 0.6588], ["O", 0.2799, 0.9482, 0.7604], ["Zn", 0.9529, 0.8446, 0.6834], ["O", 0.6759, 0.2151, 0.4693], ["O", 0.3127, 0.4065, 0.539], ["Ga", 0.2374, 0.2651, 0.6858], ["Ga", 0.0509, 0.4583, 0.7916], ["O", 0.6939, 0.7363, 0.8893], ["O", 0.402, 0.6003, 0.6866], ["Ga", 0.4312, 0.3955, 0.9205], ["O", 0.652, 0.6313, 0.696], ["Ga", 0.5129, 0.5971, 0.8179], ["O", 0.8298, 0.7621, 0.6535], ["Ga", 0.405, 0.8519, 0.7717], ["O", 0.9923, 0.9794, 0.5538], ["Ga", 0.0959, 0.8721, 0.539], ["O", 0.3173, 0.8677, 0.9016], ["O", 0.8921, 0.7228, 0.8244], ["O", 0.3641, 0.8533, 0.4317], ["Ga", 0.1046, 0.7839, 0.744], ["Ga", 0.9979, 0.0116, 0.6066], ["O", 0.917, 0.8291, 0.4417], ["O", 0.5769, 0.1825, 0.5342], ["Zn", 0.9008, 0.3537, 0.5573], ["Ga", 0.0142, 0.7263, 0.4658], ["O", 0.4965, 0.7463, 0.9372], ["Ga", 0.8609, 0.4852, 0.4916], ["O", 0.3035, 0.1817, 0.6451], ["Ga", 0.7943, 0.3461, 0.798], ["O", 0.755, 0.9965, 0.5126], ["Ga", 0.2452, 0.1564, 0.5966], ["O", 0.2244, 0.6894, 0.7323], ["Ga", 0.4001, 0.3502, 0.8001], ["O", 0.3051, 0.2453, 0.82], ["O", 0.0171, 0.5899, 0.6568], ["Ga", 0.6332, 0.634, 0.4967], ["Ga", 0.6684, 0.9281, 0.7999], ["Ga", 0.4419, 0.894, 0.9326], ["O", 0.933, 0.3947, 0.61], ["Ga", 0.5149, 0.6432, 0.7227], ["O", 0.919, 0.6506, 0.5857], ["Zn", 0.6878, 0.9186, 0.8955], ["O", 0.3754, 0.6164, 0.5679], ["O", 0.8805, 0.3718, 0.904], ["O", 0.1055, 0.3635, 0.8307], ["Ga", 0.2286, 0.4356, 0.5806], ["O", 0.503, 0.0506, 0.619], ["O", 0.6532, 0.7775, 0.8046], ["O", 0.9205, 0.1455, 0.867], ["O", 0.1464, 0.301, 0.9664], ["O", 0.225, 0.7364, 0.6498], ["Ga", 0.7473, 0.9739, 0.6498], ["O", 0.4421, 0.7909, 0.7218], ["O", 0.7579, 0.9023, 0.9461], ["Ga", 0.472, 0.3762, 0.7272], ["Ga", 0.696, 0.8788, 0.5365], ["O", 0.4187, 0.6639, 0.7806], ["O", 0.9592, 0.5844, 0.4592], ["O", 0.7733, 0.389, 0.7492], ["O", 0.1871, 0.2229, 0.4865], ["O", 0.4805, 0.4451, 0.8282], ["Zn", 0.9724, 0.5782, 0.7111], ["O", 0.1887, 0.0328, 0.9472], ["Ga", 0.0626, 0.0988, 0.854], ["O", 0.5238, 0.9712, 0.7768], ["Ga", 0.8909, 0.0539, 0.5217], ["O", 0.1503, 0.1938, 0.885], ["Ga", 0.8737, 0.2183, 0.913], ["Ga", 0.225, 0.3139, 0.8606], ["O", 0.3059, 0.4025, 0.891], ["O", 0.5551, 0.9361, 0.5592], ["O", 0.8876, 0.4156, 0.9797], ["O", 0.8349, 0.1871, 0.7975], ["O", 0.0287, 0.8657, 0.6283], ["O", 0.1568, 0.2892, 0.5901], ["O", 0.5534, 0.4922, 0.9058], ["O", 0.4913, 0.4587, 0.6183], ["O", 0.9717, 0.1674, 0.9487], ["Ga", 0.3882, 0.4745, 0.6545], ["O", 0.6279, 0.7919, 0.4984], ["O", 0.7358, 0.1397, 0.6556], ["O", 0.8661, 0.3892, 0.4469], ["O", 0.1549, 0.0658, 0.4304], ["O", 0.3663, 0.7938, 0.5145], ["O", 0.395, 0.4075, 0.9716], ["Ga", 0.5603, 0.6499, 0.9029], ["Ga", 0.8899, 0.1294, 0.6741], ["O", 0.6737, 0.136, 0.7376], ["O", 0.6278, 0.8809, 0.6516], ["O", 0.3231, 0.8502, 0.8198], ["Ga", 0.1871, 0.9327, 0.8114], ["O", 0.1221, 0.0778, 0.8053], ["O", 0.0914, 0.7907, 0.9349], ["Zn", 0.4921, 0.8808, 0.5006], ["O", 0.8583, 0.1953, 0.5415], ["O", 0.4587, 0.6776, 0.8611], ["O", 0.756, 0.7848, 0.572], ["O", 0.6068, 0.5891, 0.5498], ["O", 0.178, 0.9528, 0.5045], ["O", 0.1639, 0.0257, 0.6041], ["Ga", 0.2107, 0.8798, 0.6231], ["O", 0.802, 0.9518, 0.7707], ["O", 0.4987, 0.2545, 0.9304], ["Zn", 0.7634, 0.7391, 0.948], ["O", 0.8588, 0.9817, 0.6879], ["Ga", 0.043, 0.2994, 0.6281], ["O", 0.5557, 0.5025, 0.7434], ["O", 0.7016, 0.3, 0.8378], ["O", 0.5416, 0.9931, 0.9099], ["Ga", 0.2195, 0.9981, 0.7148], ["Ga", 0.019, 0.6069, 0.5482], ["O", 0.765, 0.3905, 0.5242], ["Ga", 0.1253, 0.0836, 0.4823], ["O", 0.1409, 0.5876, 0.7966], ["Ga", 0.5314, 0.1643, 0.4817], ["Ga", 0.1236, 0.6455, 0.9145], ["Zn", 0.8915, 0.8142, 0.7786], ["O", 0.2469, 0.4807, 0.6319], ["O", 0.1393, 0.5844, 0.9636], ["Ga", 0.6359, 0.1983, 0.6896], ["Zn", 0.2229, 0.177, 0.7788], ["Zn", 0.6225, 0.4217, 0.8609], ["O", 0.6619, 0.5662, 0.8327], ["O", 0.4953, 0.1181, 0.6978], ["Ga", 0.168, 0.9108, 0.9134], ["O", 0.4707, 0.2547, 0.7629], ["O", 0.9589, 0.7337, 0.7313], ["Ga", 0.5244, 0.8768, 0.611], ["O", 0.8398, 0.9647, 0.6074], ["O", 0.0965, 0.3145, 0.6756], ["O", 0.9784, 0.1517, 0.632], ["O", 0.9713, 0.0643, 0.4768], ["Zn", 0.9762, 0.4131, 0.8625], ["Ga", 0.3277, 0.7608, 0.8631], ["O", 0.6016, 0.3482, 0.6935], ["O", 0.0291, 0.7407, 0.5186], ["Ga", 0.6965, 0.4736, 0.7119], ["O", 0.4005, 0.8962, 0.9819], ["Zn", 0.9187, 0.3534, 0.7209], ["O", 0.4089, 0.2489, 0.4686], ["O", 0.9088, 0.1888, 0.7209], ["O", 0.9814, 0.4708, 0.5269], ["O", 0.3012, 0.9524, 0.6715], ["O", 0.8953, 0.6418, 0.9534], ["Ga", 0.5153, 0.5866, 0.5921], ["Ga", 0.3193, 0.7342, 0.6916], ["Ga", 0.8194, 0.1014, 0.7546], ["O", 0.0807, 0.8283, 0.7936], ["Ga", 0.6823, 0.7056, 0.65], ["O", 0.3295, 0.4389, 0.7627], ["Zn", 0.3194, 0.2584, 0.5168], ["O", 0.1874, 0.692, 0.8686], ["Ga", 0.7567, 0.6249, 0.5657], ["Ga", 0.3307, 0.7639, 0.5634], ["O", 0.5041, 0.0163, 0.4707], ["Ga", 0.2773, 0.5844, 0.7701], ["O", 0.7029, 0.0035, 0.8446], ["Ga", 0.7674, 0.1494, 0.8462], ["O", 0.0339, 0.4515, 0.7405], ["O", 0.4992, 0.5525, 0.4806], ["Ga", 0.8835, 0.8027, 0.6059], ["O", 0.8415, 0.4782, 0.686], ["Zn", 0.0585, 0.6971, 0.8313], ["Ga", 0.5239, 0.1086, 0.751], ["O", 0.1629, 0.733, 0.4521], ["Zn", 0.4035, 0.5277, 0.5214], ["O", 0.6237, 0.1291, 0.9777], ["O", 0.1187, 0.9529, 0.865], ["Ga", 0.7226, 0.2427, 0.52], ["O", 0.6726, 0.6224, 0.4427], ["O", 0.1384, 0.5663, 0.579], ["O", 0.7396, 0.575, 0.6175], ["O", 0.369, 0.8627, 0.6027], ["Ga", 0.1291, 0.1764, 0.9372], ["Ga", 0.8822, 0.5287, 0.6353], ["O", 0.2297, 0.1545, 0.7245], ["Ga", 0.1488, 0.6076, 0.6311], ["O", 0.7308, 0.1609, 0.9015], ["Ga", 0.9289, 0.4945, 0.9364], ["Ga", 0.4993, 0.0879, 0.5679], ["O", 0.0972, 0.9047, 0.7105], ["O", 0.1805, 0.8005, 0.5749], ["O", 0.6593, 0.6386, 0.9755]]}, "structure_after_r2scan": {"lattice_angstrom": [[11.81, 0.0, 0.0], [0.0, 11.81, 0.0], [0.0, 0.0, 35.164]], "sites_fractional": [["In", 0.9879, 0.9886, 0.4231], ["In", 0.2527, 0.2174, 0.4327], ["In", 0.9783, 0.4801, 0.4164], ["In", 0.2518, 0.7566, 0.406], ["In", 0.4745, 0.9766, 0.4136], ["In", 0.7585, 0.2693, 0.424], ["In", 0.5278, 0.5329, 0.4257], ["In", 0.7701, 0.7438, 0.4197], ["P", 0.1341, 0.3631, 0.3861], ["P", 0.3716, 0.1284, 0.378], ["P", 0.1127, 0.8803, 0.3728], ["P", 0.3824, 0.6147, 0.3781], ["P", 0.6193, 0.3796, 0.3823], ["P", 0.8691, 0.1267, 0.3826], ["P", 0.6324, 0.87, 0.3804], ["P", 0.8761, 0.6182, 0.373], ["In", 0.0022, 0.2482, 0.3389], ["In", 0.2485, 0.0024, 0.3352], ["In", 0.9982, 0.7471, 0.3333], ["In", 0.2456, 0.4914, 0.3377], ["In", 0.5007, 0.2519, 0.337], ["In", 0.7497, 0.0016, 0.337], ["In", 0.5034, 0.7496, 0.336], ["In", 0.7433, 0.4948, 0.3353], ["P", 0.125, 0.125, 0.2939], ["P", 0.375, 0.375, 0.2939], ["P", 0.125, 0.625, 0.2939], ["P", 0.375, 0.875, 0.2939], ["P", 0.625, 0.125, 0.2939], ["P", 0.875, 0.375, 0.2939], ["P", 0.625, 0.625, 0.2939], ["P", 0.875, 0.875, 0.2939], ["In", 0.0, 0.0, 0.2519], ["In", 0.25, 0.25, 0.2519], ["In", 0.0, 0.5, 0.2519], ["In", 0.25, 0.75, 0.2519], ["In", 0.5, 0.0, 0.2519], ["In", 0.75, 0.25, 0.2519], ["In", 0.5, 0.5, 0.2519], ["In", 0.75, 0.75, 0.2519], ["P", 0.125, 0.375, 0.2099], ["P", 0.375, 0.125, 0.2099], ["P", 0.125, 0.875, 0.2099], ["P", 0.375, 0.625, 0.2099], ["P", 0.625, 0.375, 0.2099], ["P", 0.875, 0.125, 0.2099], ["P", 0.625, 0.875, 0.2099], ["P", 0.875, 0.625, 0.2099], ["In", 0.0, 0.25, 0.1679], ["In", 0.25, 0.0, 0.1679], ["In", 0.0, 0.75, 0.1679], ["In", 0.25, 0.5, 0.1679], ["In", 0.5, 0.25, 0.1679], ["In", 0.75, 0.0, 0.1679], ["In", 0.5, 0.75, 0.1679], ["In", 0.75, 0.5, 0.1679], ["P", 0.125, 0.125, 0.1259], ["P", 0.375, 0.375, 0.1259], ["P", 0.125, 0.625, 0.1259], ["P", 0.375, 0.875, 0.1259], ["P", 0.625, 0.125, 0.1259], ["P", 0.875, 0.375, 0.1259], ["P", 0.625, 0.625, 0.1259], ["P", 0.875, 0.875, 0.1259], ["In", 0.9989, 0.9984, 0.0816], ["In", 0.2489, 0.251, 0.0847], ["In", 0.9946, 0.508, 0.0867], ["In", 0.2543, 0.7445, 0.0815], ["In", 0.4976, 0.0032, 0.0821], ["In", 0.7501, 0.2478, 0.0823], ["In", 0.4954, 0.5032, 0.0819], ["In", 0.7473, 0.7566, 0.0845], ["P", 0.1187, 0.3809, 0.0485], ["P", 0.3745, 0.1378, 0.0394], ["P", 0.1208, 0.865, 0.0381], ["P", 0.3642, 0.6115, 0.0368], ["P", 0.6275, 0.3796, 0.0406], ["P", 0.8726, 0.1222, 0.0381], ["P", 0.6198, 0.8712, 0.0411], ["P", 0.8886, 0.6441, 0.0451], ["In", 0.9877, 0.2786, 0.0026], ["In", 0.2633, 0.9874, 0.0042], ["In", 0.0278, 0.7148, 0.9908], ["In", 0.234, 0.4535, 0.9929], ["In", 0.4991, 0.2654, 0.9957], ["In", 0.7321, 0.0016, 0.9971], ["In", 0.5079, 0.7287, 0.9994], ["In", 0.7564, 0.5222, 0.0075], ["Zn", 0.2509, 0.8618, 0.4792], ["O", 0.5407, 0.7217, 0.6236], ["O", 0.0218, 0.5369, 0.8986], ["O", 0.3497, 0.3639, 0.6937], ["O", 0.3436, 0.152, 0.5624], ["Ga", 0.744, 0.6911, 0.8419], ["Ga", 0.5908, 0.1329, 0.9285], ["O", 0.7803, 0.6151, 0.5165], ["O", 0.9005, 0.4426, 0.8163], ["Ga", 0.3891, 0.0748, 0.6623], ["O", 0.2771, 0.973, 0.7643], ["Zn", 0.9455, 0.8509, 0.6877], ["O", 0.6683, 0.217, 0.4718], ["O", 0.3077, 0.4108, 0.5436], ["Ga", 0.2219, 0.2724, 0.6886], ["Ga", 0.0447, 0.4559, 0.7944], ["O", 0.6906, 0.7342, 0.891], ["O", 0.3888, 0.601, 0.6934], ["Ga", 0.427, 0.3945, 0.9224], ["O", 0.638, 0.6345, 0.7017], ["Ga", 0.5049, 0.5849, 0.8208], ["O", 0.8119, 0.7776, 0.6579], ["Ga", 0.3954, 0.8703, 0.7732], ["O", 0.9769, 0.9755, 0.5581], ["Ga", 0.0859, 0.8741, 0.5427], ["O", 0.3152, 0.8687, 0.9022], ["O", 0.8926, 0.7141, 0.8278], ["O", 0.3671, 0.8559, 0.4384], ["Ga", 0.0914, 0.7833, 0.7488], ["Ga", 0.9885, 0.0143, 0.6101], ["O", 0.9114, 0.8302, 0.4444], ["O", 0.5666, 0.1823, 0.5368], ["Zn", 0.8866, 0.3547, 0.5603], ["Ga", 0.0082, 0.7282, 0.4685], ["O", 0.4914, 0.7446, 0.9384], ["Ga", 0.8527, 0.4867, 0.4945], ["O", 0.2881, 0.1884, 0.6484], ["Ga", 0.7885, 0.3434, 0.8001], ["O", 0.742, 0.9973, 0.5165], ["Ga", 0.2341, 0.1614, 0.5992], ["O", 0.2126, 0.69, 0.7373], ["Ga", 0.3937, 0.3451, 0.8034], ["O", 0.2994, 0.2404, 0.8237], ["O", 0.0046, 0.5948, 0.6599], ["Ga", 0.6264, 0.6336, 0.4999], ["Ga", 0.6676, 0.9298, 0.8022], ["Ga", 0.4386, 0.8927, 0.9341], ["O", 0.9179, 0.3968, 0.6133], ["Ga", 0.5012, 0.6412, 0.7299], ["O", 0.9084, 0.6582, 0.5893], ["Zn", 0.6877, 0.9209, 0.8978], ["O", 0.3658, 0.6238, 0.5713], ["O", 0.8715, 0.3735, 0.9063], ["O", 0.0995, 0.3603, 0.8333], ["Ga", 0.2189, 0.4414, 0.5837], ["O", 0.4868, 0.0583, 0.623], ["O", 0.6781, 0.7776, 0.8033], ["O", 0.9156, 0.1491, 0.869], ["O", 0.1497, 0.2955, 0.9698], ["O", 0.2125, 0.7399, 0.6549], ["Ga", 0.7389, 0.9675, 0.6556], ["O", 0.4265, 0.7948, 0.7271], ["O", 0.7573, 0.9021, 0.9477], ["Ga", 0.4624, 0.3722, 0.7299], ["Ga", 0.675, 0.8829, 0.5401], ["O", 0.4166, 0.6494, 0.7823], ["O", 0.9543, 0.5853, 0.4629], ["O", 0.7657, 0.3904, 0.7521], ["O", 0.1767, 0.231, 0.4898], ["O", 0.4763, 0.4352, 0.8326], ["Zn", 0.9613, 0.5806, 0.7141], ["O", 0.1844, 0.0307, 0.9494], ["Ga", 0.0572, 0.1014, 0.8565], ["O", 0.5216, 0.9727, 0.7805], ["Ga", 0.8788, 0.0529, 0.5249], ["O", 0.1453, 0.1943, 0.8878], ["Ga", 0.8683, 0.2196, 0.9154], ["Ga", 0.2198, 0.3135, 0.8632], ["O", 0.2999, 0.4028, 0.8938], ["O", 0.5465, 0.9403, 0.5662], ["O", 0.889, 0.4173, 0.9823], ["O", 0.8269, 0.185, 0.7988], ["O", 0.0195, 0.8706, 0.6339], ["O", 0.1463, 0.2951, 0.5932], ["O", 0.5492, 0.4919, 0.9082], ["O", 0.4843, 0.4685, 0.6242], ["O", 0.9681, 0.1705, 0.9507], ["Ga", 0.3767, 0.4802, 0.6589], ["O", 0.6135, 0.7903, 0.5027], ["O", 0.724, 0.1374, 0.6581], ["O", 0.8595, 0.391, 0.4501], ["O", 0.1511, 0.0649, 0.436], ["O", 0.3525, 0.8047, 0.5179], ["O", 0.3938, 0.4075, 0.9737], ["Ga", 0.5572, 0.6491, 0.9045], ["Ga", 0.8766, 0.1339, 0.6754], ["O", 0.6662, 0.1359, 0.7393], ["O", 0.6106, 0.8874, 0.6586], ["O", 0.3176, 0.8491, 0.8201], ["Ga", 0.1801, 0.9363, 0.815], ["O", 0.1134, 0.08, 0.8081], ["O", 0.0895, 0.7894, 0.9363], ["Zn", 0.4767, 0.8662, 0.4909], ["O", 0.8474, 0.1948, 0.5453], ["O", 0.4559, 0.6768, 0.8621], ["O", 0.743, 0.791, 0.5756], ["O", 0.5972, 0.5927, 0.5543], ["O", 0.1674, 0.9641, 0.5107], ["O", 0.1532, 0.0302, 0.6074], ["Ga", 0.2006, 0.8837, 0.6272], ["O", 0.7988, 0.9541, 0.773], ["O", 0.4949, 0.2539, 0.9316], ["Zn", 0.7611, 0.7388, 0.9491], ["O", 0.8506, 0.9882, 0.6936], ["Ga", 0.0311, 0.3038, 0.6303], ["O", 0.5472, 0.4958, 0.7469], ["O", 0.6991, 0.2987, 0.841], ["O", 0.5393, 0.9919, 0.9123], ["Ga", 0.2054, 0.0061, 0.7184], ["Ga", 0.0068, 0.6111, 0.5513], ["O", 0.7546, 0.3905, 0.5264], ["Ga", 0.1133, 0.0922, 0.4866], ["O", 0.1367, 0.5826, 0.8008], ["Ga", 0.5243, 0.1628, 0.4837], ["Ga", 0.1224, 0.6434, 0.9165], ["Zn", 0.8641, 0.8023, 0.7814], ["O", 0.2374, 0.4876, 0.6354], ["O", 0.14, 0.5856, 0.9658], ["Ga", 0.624, 0.197, 0.6913], ["Zn", 0.2185, 0.1754, 0.7816], ["Zn", 0.6209, 0.4182, 0.8646], ["O", 0.6555, 0.564, 0.8352], ["O", 0.4822, 0.1202, 0.7014], ["Ga", 0.1662, 0.9099, 0.9155], ["O", 0.4635, 0.2522, 0.7661], ["O", 0.9467, 0.7346, 0.7351], ["Ga", 0.5131, 0.8835, 0.6165], ["O", 0.831, 0.9685, 0.6131], ["O", 0.082, 0.3244, 0.678], ["O", 0.9694, 0.1558, 0.6346], ["O", 0.9609, 0.0652, 0.4806], ["Zn", 0.9704, 0.411, 0.8651], ["Ga", 0.3252, 0.7604, 0.864], ["O", 0.5916, 0.3467, 0.6963], ["O", 0.0215, 0.743, 0.5217], ["Ga", 0.685, 0.4732, 0.7156], ["O", 0.3974, 0.8951, 0.9834], ["Zn", 0.9114, 0.357, 0.7228], ["O", 0.3998, 0.2466, 0.4718], ["O", 0.8994, 0.1943, 0.722], ["O", 0.9692, 0.4735, 0.5315], ["O", 0.286, 0.9598, 0.6754], ["O", 0.893, 0.6419, 0.9544], ["Ga", 0.5043, 0.5937, 0.5961], ["Ga", 0.3066, 0.7346, 0.6965], ["Ga", 0.8142, 0.1006, 0.7549], ["O", 0.0793, 0.8278, 0.7981], ["Ga", 0.6683, 0.7086, 0.6555], ["O", 0.3191, 0.4328, 0.7668], ["Zn", 0.3112, 0.2637, 0.5194], ["O", 0.1865, 0.6906, 0.8709], ["Ga", 0.746, 0.6322, 0.5696], ["Ga", 0.3222, 0.7726, 0.5666], ["O", 0.5053, 0.016, 0.4705], ["Ga", 0.2695, 0.5799, 0.7729], ["O", 0.6974, 0.0036, 0.8472], ["Ga", 0.7637, 0.1487, 0.8484], ["O", 0.025, 0.4557, 0.7433], ["O", 0.4932, 0.5526, 0.4839], ["Ga", 0.8703, 0.8082, 0.6094], ["O", 0.8299, 0.4826, 0.6894], ["Zn", 0.0567, 0.696, 0.8341], ["Ga", 0.5183, 0.1086, 0.7536], ["O", 0.1574, 0.7428, 0.4558], ["Zn", 0.3974, 0.5331, 0.5252], ["O", 0.6209, 0.1297, 0.9797], ["O", 0.1156, 0.9557, 0.8677], ["Ga", 0.7125, 0.2421, 0.5225], ["O", 0.6676, 0.6245, 0.4462], ["O", 0.1251, 0.569, 0.5827], ["O", 0.7304, 0.5835, 0.6223], ["O", 0.3576, 0.865, 0.6081], ["Ga", 0.1258, 0.1749, 0.9398], ["Ga", 0.8708, 0.5304, 0.6387], ["O", 0.2101, 0.1628, 0.7271], ["Ga", 0.137, 0.613, 0.6342], ["O", 0.7273, 0.1584, 0.9039], ["Ga", 0.9251, 0.4944, 0.9384], ["Ga", 0.4881, 0.0903, 0.5711], ["O", 0.0876, 0.9071, 0.7168], ["O", 0.1704, 0.8041, 0.5793], ["O", 0.6571, 0.6392, 0.9772]]}, "definitions": "The barrier for holes is the channel's valence edge less the insulator's, and that for electrons is the insulator's conduction edge less the channel's. By our own rule, the glass's valence edge passes over one filled level for every 20 anions, which in oxides usually puts it 0.2 to 0.7 eV under the highest, and with nitrogen can put it further. Its conduction edge passes over up to as many empty levels that are spread over fewer than ten atoms.", "run_times": ["r²SCAN and HSE06 on the channel's crystal in our DFT code (8 atoms): 28 s on 16 vCPUs (AMD EPYC).", "melt, quench and vibrations of the glass with PET-MAD, 6 runs (132 atoms): 1,485 to 2,927 s each on 4 vCPUs (AMD EPYC, Intel Xeon).", "r²SCAN relaxation of the glass in our DFT code, 6 runs (132 atoms): 307 to 552 s each on 16 vCPUs (Intel Xeon).", "levels of the glass in our DFT code, once with HSE06 and twice with dielectric-dependent PBE0, 6 runs (132 atoms): 483 to 1,425 s each on 16 vCPUs (AMD EPYC, Intel Xeon).", "melt and quench of the insulator on the channel with PET-MAD, 10 runs (280 atoms): 836 to 1,885 s each on 16 vCPUs (AMD EPYC, Intel Xeon).", "r²SCAN relaxation of the stack in our DFT code, 10 runs (280 atoms): 402 to 756 s each on 16 vCPUs (Intel Xeon)."]}